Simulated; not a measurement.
{"formula": "Yb6IrO12", "space_group": "R-3", "property": "Mössbauer parameters", "of": {"nucleus": "193Ir"}, "method": {"name": "r²SCAN", "program": "dft", "known_error": "These runs use the DFT code's usual PAW data, as the ground state did."}, "notes": ["The hyperfine field rests on the calculated magnetic order, leaves out its orbital and dipolar parts, which can be as large, and isn't given as a value. It has hardly been tested at this nucleus, and may be several times off.", "Spin–orbit coupling is left out, which can move the gradients at and beside Yb and Ir. In our tests it moved some heavy elements' by next to nothing, and Bi's in Bi₂Se₃ by over half.", "The gradients are those of the magnetic state, whose order, uneven filling of the orbitals or slight distortion can give a site a gradient or an asymmetry that the structure's symmetry forbids.", "The gradient at Ir depends on how its open d shell is filled, which spin–orbit coupling, left out here, can change. In our tests on four salts of Fe with nearly degenerate d orbitals, the splittings were mostly 1.6 to 3 times too large.", "The remaining notes are on the crystal's structure and ground state.", "r²SCAN binds trivalent Yb too weakly, by about 0.6 eV for each Yb atom beyond its usual error, and divalent YbCl₂ by 0.4, in our tests against measurement. It also puts Yb's filled 4f levels too high, which narrows the gap of a compound of divalent Yb or closes it.", "The ground state's two gaps alone don't show whether spin–orbit coupling has inverted the bands.", "Beside the open 4f shell of trivalent Ce, Eu or Yb, the gap in r²SCAN usually opens at the 4f levels, and was 4 to 8 times too narrow in our tests on five oxides.", "With spin–orbit coupling a gap in r²SCAN is usually too narrow, unless the bands are inverted, so it needn't be nearer the real one than the gap without.", "The magnetic orders were compared without spin–orbit coupling, which is strong on Ir, and can change which is lowest.", "r²SCAN can choose the wrong magnetic order, or give one to a crystal that really has none."], "structure": {"cell": {"a": 9.592, "c": 9.156}, "sites": [["Yb", "18f", 0.0433, 0.2553, 0.6464], ["Ir", "3a", 0, 0, 0], ["O", "18f", 0.0322, 0.2231, 0.4], ["O", "18f", 0.0417, 0.1898, 0.8887]], "relaxed_in": "r²SCAN", "starting_structure": "a guess, made by putting other elements into another crystal's structure, and relaxing or resizing it with learned potentials"}, "values": {"sites": {"Ir": {"isomer_shift_mm_per_s": 0.7, "quadrupole_splitting_mm_per_s": 1.36, "Vzz_1e21_V_per_m2": 8.82, "asymmetry": 0, "Vzz_axis": "along c", "contact_hyperfine_field_T": null}}}, "ground_state": {"method": "r²SCAN", "program": "dft", "energy_above_hull_meV_per_atom": 0, "magnetic_order": "ferromagnetic"}, "notes_on_the_results": {"notes": ["The parameters are for atoms at rest. Velocities are for the γ ray of 73 keV. The splitting has the sign of eQVzz, for the ground level's tabulated quadrupole moment Q of +751 mb (Stone, IAEA, INDC(NDS)-0833, 2021).", "At Ir the calculation gives a contact hyperfine field of −79.7 T, counted as positive along the crystal's net spin moment.", "By Löwdin's projections in the DFT code, Ir's d orbitals hold 6.54 electrons, and dxy + dx²−y² − (dxz + dyz)/2 − dz² is −0.09, with z along the axis of Vzz. These counts move charge from anions to cations, so they compare only between sites with like neighbours, and to about 0.03 electron. A positive imbalance makes Vzz more positive, but uneven p orbitals, which aren't counted, often outweigh it.", "The isomer shift is against Ir metal, from the density at the nucleus by a straight line that is fitted to the measured shifts of 7 sites. So few sites make the known error itself unsure, and five of them are complex ions, which we calculated in salts of our own choice."]}, "run_times": {"this_property": ["r²SCAN single point with electric field gradients (19 atoms, 192 k-points, spin-polarised): 1.9 min on 4 vCPUs (Intel Xeon).", "r²SCAN single point (19 atoms, 192 k-points, spin-polarised): 49 s on 16 vCPUs (AMD EPYC).", "Together these used 20 vCPU-minutes."]}}